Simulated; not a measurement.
{"material": "amorphous Si₈₄Al₁₆ oxynitride with 59% N", "nominal_atomic_percent": {"Al": 6.44, "N": 35.23, "O": 24.49, "Si": 33.84}, "how_its_cells_were_made": "The learned potential PET-MAD-S 1.6 cooled 6 melts of about 98 atoms (starting temperature 3900 to 4100 K) at 86 to 91 K/ps, with its pressure corrected to DFT's, to 45% of their starting temperature, and then to 300 K in a few ps. VASP, in r²SCAN+rVV10 without spin, then relaxed each glass's atoms and volume at 0 K. Springs kept the hot anions from pairing. So fast a quench leaves more disorder than a real glass has, and the composition may really crystallise or unmix.", "cell": "Number 3 of 6. One cell's values scatter about the glass's.", "atoms_in_the_cell": {"Al": 6, "N": 36, "O": 25, "Si": 35}, "structure": {"method": "A learned potential's quench, last relaxed in r²SCAN+rVV10 by our DFT code.", "cubic_cell_side_angstrom": 10.381, "positions_angstrom": {"Al": [[2.69, 9.17, 3.77], [5.67, 5.24, 3.68], [5.68, 8.8, 4.86], [0.61, 9.2, 1.52], [6.38, 6.22, 6.48], [8.81, 3.7, 8.05]], "N": [[3.89, 6.78, 8.48], [6.7, 3.09, 1.19], [1.69, 5.01, 2.27], [7.76, 9.17, 6.69], [0.56, 7.34, 1.62], [8.76, 7.02, 0.0], [2.64, 4.08, 4.76], [7.88, 4.42, 9.4], [5.87, 5.5, 0.13], [5.2, 5.17, 5.48], [7.03, 6.83, 8.16], [3.54, 6.98, 1.52], [0.61, 9.16, 10.06], [9.81, 0.12, 6.78], [9.89, 8.0, 5.16], [8.82, 1.39, 0.03], [3.11, 4.68, 10.27], [9.75, 3.73, 4.91], [4.42, 4.59, 2.49], [5.83, 0.22, 4.97], [4.87, 2.56, 6.2], [1.72, 0.21, 7.9], [9.04, 2.43, 2.52], [7.83, 6.19, 5.32], [7.34, 1.37, 7.73], [2.06, 7.43, 3.85], [1.36, 2.35, 6.17], [7.12, 0.56, 2.3], [7.35, 8.77, 4.1], [1.97, 10.05, 5.2], [8.31, 1.15, 4.85], [9.92, 7.74, 7.9], [8.16, 9.36, 9.29], [10.09, 2.4, 8.3], [3.36, 1.43, 4.02], [2.41, 2.73, 1.95]], "O": [[8.96, 4.93, 1.55], [4.41, 8.79, 3.51], [2.22, 10.1, 2.24], [6.13, 0.59, 10.0], [0.43, 3.57, 0.18], [4.54, 1.09, 1.59], [3.8, 9.34, 7.09], [3.19, 4.41, 7.4], [5.42, 8.79, 0.99], [1.31, 1.25, 10.27], [5.67, 3.18, 8.76], [5.41, 7.75, 6.27], [3.43, 9.96, 9.92], [5.58, 8.94, 8.68], [9.53, 5.07, 7.37], [5.68, 2.4, 3.56], [5.89, 6.81, 2.9], [8.76, 6.9, 2.91], [1.77, 7.92, 6.55], [7.5, 3.69, 6.56], [7.4, 4.3, 3.64], [0.93, 5.74, 5.94], [9.68, 10.13, 2.12], [0.63, 1.52, 3.86], [1.35, 5.78, 8.64]], "Si": [[0.53, 1.32, 7.31], [0.24, 6.19, 7.58], [9.43, 6.52, 1.51], [8.15, 0.48, 6.46], [7.24, 0.07, 3.95], [8.22, 4.56, 5.15], [1.97, 6.68, 2.27], [7.42, 6.07, 9.64], [1.84, 3.97, 0.88], [2.26, 9.49, 6.73], [1.81, 10.24, 9.54], [8.06, 3.75, 2.14], [1.88, 1.31, 4.88], [7.19, 8.51, 8.16], [1.08, 7.3, 5.18], [5.03, 9.76, 10.13], [6.21, 2.64, 7.3], [8.69, 0.94, 1.7], [5.96, 1.8, 2.06], [10.34, 2.14, 9.94], [7.67, 0.63, 9.36], [9.59, 8.34, 9.51], [4.5, 8.0, 7.67], [9.48, 8.8, 6.63], [2.91, 4.05, 3.05], [4.92, 1.6, 4.77], [4.31, 5.46, 0.95], [8.41, 7.5, 4.34], [6.42, 3.91, 10.07], [4.86, 7.83, 2.19], [2.97, 5.44, 8.69], [3.98, 4.14, 5.99], [3.07, 1.25, 2.31], [1.04, 3.96, 5.49], [9.54, 2.15, 4.11]]}}, "density": {"method": "The volume that VASP's r²SCAN+rVV10 gave after the learned potential's quench.", "known_error": "It was 4% from the measured density (root mean square) in 45 oxide glasses and dense films.", "g_per_cm3": 3.04}, "thermal_conductivity": {"method": "Calculated by the harmonic theory of Allen and Feldman, in r²SCAN+rVV10 without spin, by our plane-wave PAW DFT code. That relaxed the cell's atoms again at its volume, to 0.003 eV/Å, and found its force constants by perturbation theory, at 500 eV and Γ. They were interpolated to 4×4×4 wavevectors, with the long-ranged forces of the Born charges. A mode's diffusivity sums its couplings to the others by the heat flux, and we gave that sum's delta function a Gaussian's standard deviation of 1.7 meV, which is four spacings of the lower half of the modes. The modes have Bose–Einstein statistics, and the structure is frozen at every temperature. Anharmonicity, the long free paths of sound waves, any electrons' heat and a film's interfaces are left out.", "known_error": "It usually reads low, and it failed its check on films. For about 55 bulk oxide glasses at room temperature, it gave a median 0.8 of the measured value, and 0.65 to 1.1 for eight in ten. About a quarter of those were measured as diffusivities, which we multiplied by our own heat capacities. For 19 oxide and nitride films the median was 0.8 too, but that range was 0.5 to 1.6, and it predicted the changes between one laboratory's films no better than assuming none. In–Zn and In–Ga–Zn oxides read 0.45 to 0.75, and no oxide of Hf or Zr could be checked. Other temperatures are nearly unchecked, and the cold values can be much lower still, as Si₃N₄'s was at 100 K.", "cautions": ["Some of these results are doubtful; see the notes after them."], "at_300_k_w_per_m_k": 1.39, "along_x_y_and_z_at_300_k_w_per_m_k": [1.4, 1.38, 1.4], "by_temperature_w_per_m_k": {"100 K": 0.511, "150 K": 0.829, "200 K": 1.07, "250 K": 1.26, "300 K": 1.39, "400 K": 1.58, "500 K": 1.69, "600 K": 1.76}, "notes_on_the_results": {"cautions": ["In this cell, halving or doubling the Gaussian changes the value at 100 K by 17%."]}}, "dielectric_response": {"method": "Perturbation theory in r²SCAN+rVV10 by our DFT code, on a shifted 2×2×2 mesh, with the ions' part from the harmonic modes at Γ. One soft mode can dominate that part in a cell.", "known_error": "These weren't themselves checked against measurements. In 356 oxide cells both constants were a median 2% above those of a method in VASP, whose static constant erred by about 25% against measured oxides. That one was 1.6 to 1.8 times too high for five of nine films with much La or Zr, and only 0.4 to 0.6 of the four highest measured constants, those of Nb₂O₅, SrTa₂O₆, LaLuO₃ and a bismuth borate.", "electronic_dielectric_constant": 3.54, "static_dielectric_constant": 7.9, "mean_born_charges_e": {"Al": 2.85, "N": -2.32, "O": -2.0, "Si": 3.33}}, "run_times": ["r²SCAN+rVV10 relaxation, perturbation theory with a field and Allen–Feldman sums in our DFT code (102 atoms): 341 s on 16 vCPUs (AMD EPYC)."]}